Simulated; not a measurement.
{"formula": "C5H8O3S2", "space_group": "P2_1/c", "property": "relaxed structure and formation energy", "method": {"name": "r²SCAN+rVV10", "program": "dft", "known_error": "On molecular and organic crystals with hydrogen in our tests, none with a Hubbard U, it put 14 formation energies 0.1 eV per atom below their measured enthalpies, and made volumes 5% too small, on average. Its competing phases and elements may have used any of our builds. Put on one zero, their energies agreed within 0.13 meV per atom in nine of ten, but about one magnetic run in fifty ended in another state."}, "notes": ["The hull is built from a list of measured and predicted phases of these elements, in the same method. Most of those were relaxed by a learned potential and then loosely by DFT, which in a few left the potential's cell as it was.", "The formation energy leaves out zero-point energy, which matters with so much hydrogen.", "The cohesive energy is relative to free atoms, and not to free molecules.", "An organic compound can lie far above the hull and still keep, since its bonds change only over high barriers.", "The groups are judged by their atoms' distances, and leave out bonds to metals.", "A label such as C1 counts that element's sites, in the structure's order.", "The formation energy is relative to graphite, H₂ molecules, O₂ molecules and orthorhombic S₈.", "Our list of phases has no other structure of this formula, so none was compared.", "In a crystal of molecules, the gap in r²SCAN+rVV10 was typically 35 to 45% narrower than by G₀W₀ in our tests."], "values": {"formation_energy_eV_per_atom": -0.394, "energy_above_hull_meV_per_atom": 175, "cohesive_energy_eV_per_atom": 4.39, "band_gap_eV": 3.18, "gap_is_direct": false, "least_direct_gap_eV": 3.23, "density_g_per_cm3": 1.56, "volume_Å3_per_atom": 10.68, "magnetic_order": "none", "covalent_groups_of_non_metals_per_formula_unit": {"C5H8O3S2": 1}, "dimensions_of_bonding": 0, "is_polar": false, "nearest_neighbours_Å": {"H–O": 1.02, "C–H": 1.09, "C–O": 1.23, "C–S": 1.64}, "neighbours": {"C1": "2 H at 1.09 Å (109° apart), 1 O at 1.46 Å and 1 C at 1.50 Å (O–C–C 107°)", "C2": "3 H at 1.09 Å and 1 C at 1.50 Å", "C3": "2 H at 1.09 and 1.10 Å (108° apart), 1 C at 1.50 Å and 1 S at 1.79 Å (C–C–S 116°)", "C4": "2 O at 1.23 and 1.31 Å (124° apart) and 1 C at 1.50 Å", "C5": "1 O at 1.32 Å and 2 S at 1.64 and 1.75 Å", "H1, H2, H3, H4, H5, H6 and H7": "1 C at 1.09 to 1.10 Å", "H8": "1 O at 1.02 Å, facing 1 O at 1.57 Å (O–H···O 175°)", "O1": "2 C at 1.32 and 1.46 Å (119° apart)", "O2": "1 H at 1.02 Å and 1 C at 1.31 Å", "O3": "1 C at 1.23 Å", "S1": "1 C at 1.64 Å", "S2": "2 C at 1.75 and 1.79 Å (101° apart)"}, "lowest_mixture_of_other_formulas": [{"formula": "H2O", "space_group": "R-3", "share_of_atoms": 0.5, "formation_energy_eV_per_atom": -1.067, "structure_is_from": "the Materials Project"}, {"formula": "C", "share_of_atoms": 0.25}, {"formula": "CH4", "space_group": "I-43m", "share_of_atoms": 0.139, "formation_energy_eV_per_atom": -0.258, "structure_is_from": "the Materials Project"}, {"formula": "S", "share_of_atoms": 0.111}], "energy_above_that_mixture_meV_per_atom": 175}, "measured": ["Measured at 150 K: a = 4.739 Å, b = 14.784 Å, c = 11.953 Å and β = 102.07° (Xiao et al., Acta Crystallographica E, 2011; COD 2230428). The relaxed volume is 6.1% smaller. In the measured cell, the relaxed fractional coordinates put every atom but H within 0.15 Å of its measured place, and every H within 0.33 Å. A measured place of H is often rough, above all where it was found with X-rays, which hardly see H and put it too near the atom that it is bonded to.", "Measured: volume 11.37 Å³/atom (150 K, diffraction)."], "structure": {"cell": {"a": 4.641, "b": 14.476, "c": 11.655, "beta": 100.96}, "sites": [["C", "4e", 0.0268, 0.0822, 0.2105], ["C", "4e", 0.1746, 0.5046, 0.6808], ["C", "4e", 0.1918, 0.2116, 0.5007], ["C", "4e", 0.347, 0.1202, 0.5033], ["C", "4e", 0.3523, 0.6819, 0.3887], ["H", "4e", 0.0198, 0.562, 0.666], ["H", "4e", 0.0067, 0.2105, 0.4263], ["H", "4e", 0.0836, 0.5734, 0.2153], ["H", "4e", 0.1028, 0.2193, 0.5802], ["H", "4e", 0.1771, 0.1408, 0.2282], ["H", "4e", 0.2689, 0.005, 0.1028], ["H", "4e", 0.3505, 0.523, 0.7535], ["H", "4e", 0.3192, -0.0051, 0.5531], ["O", "4e", 0.1978, 0.6052, 0.3909], ["O", "4e", 0.2295, 0.0579, 0.5617], ["O", "4e", 0.4528, 0.6047, 0.0494], ["S", "4e", 0.3207, 0.7422, 0.7822], ["S", "4e", 0.4025, 0.1891, 0.9773]], "relaxed_in": "r²SCAN+rVV10", "before_relaxation": {"source": "a measured one from the Crystallography Open Database", "space_group": "P2_1/c", "cell": {"a": 4.739, "b": 14.784, "c": 11.953, "beta": 102.07}, "sites": [["C", "4e", 0.0166, 0.0796, 0.2099], ["C", "4e", 0.1492, 0.5059, 0.6773], ["C", "4e", 0.2013, 0.2089, 0.5122], ["C", "4e", 0.3497, 0.1191, 0.5101], ["C", "4e", 0.3499, 0.6831, 0.3828], ["H", "4e", 0.0013, 0.5531, 0.6604], ["H", "4e", 0.0184, 0.2077, 0.4543], ["H", "4e", 0.0726, 0.569, 0.2234], ["H", "4e", 0.1511, 0.2163, 0.588], ["H", "4e", 0.1653, 0.1273, 0.2301], ["H", "4e", 0.23, 0.0051, 0.1094], ["H", "4e", 0.3032, 0.5255, 0.7408], ["H", "4e", 0.3093, 0.0059, 0.5536], ["O", "4e", 0.2027, 0.6072, 0.3895], ["O", "4e", 0.2379, 0.0563, 0.5646], ["O", "4e", 0.4566, 0.6057, 0.042], ["S", "4e", 0.3122, 0.7469, 0.7747], ["S", "4e", 0.4039, 0.1942, 0.9856]]}}, "notes_on_the_results": {"notes": ["DFT reaches this structure both by itself and after a learned potential has taken the relaxation's first steps. No distortion of lower symmetry was looked for, except any that an order of spins or orbitals brings, so the crystal may be unstable against one.", "Its volume ends 6% smaller than in the measured structure from which it began. The calculation leaves out thermal and zero-point expansion.", "The strongest bonds, judged by their lengths, form separate C₅H₈O₃S₂ groups, and the shortest contact between those is H–O at 1.57 Å. Between atoms other than H it is O–O at 2.59 Å.", "The relaxed crystal is itself among the listed phases, and the Materials Project or the COD lists a sample in its space group.", "No moments survive from a start with parallel spins.", "The band gap is indirect, from Γ to the zone-boundary point k = (0.5, 0, 0). The least direct gap lies at the zone-boundary point k = (0.5, 0, 0). Here k is in the reciprocal axes of the conventional cell."]}, "run_times": {"relaxation_and_ground_state": ["The learned potential PET-MAD, first guess at the structure, which DFT may not use (72 atoms): 28 s on 4 vCPUs (Intel Xeon).", "r²SCAN+rVV10 single point, 2 runs (72 atoms, 12 k-points, spin-polarised): 27 to 29 s each on 16 vCPUs (Intel Xeon).", "r²SCAN+rVV10 relaxation, 4 runs (72 atoms): from 19 s (20 k-points, 2 steps) to 88 s (12 k-points, 16 steps) on 16 vCPUs (Intel Xeon), summing to 3.5 min.", "r²SCAN+rVV10 single point with band energies, 3 runs (72 atoms, 20 k-points): from 12 s (bands at 28 k-points) to 44 s (bands at 85 k-points) on 16 vCPUs, summing to 91 s.", "Together these used 97 vCPU-minutes."]}}